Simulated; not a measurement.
{"material": "amorphous Al₆₀Hf₂₈Si₁₂ oxynitride with 44% N", "nominal_atomic_percent": {"Al": 25.07, "Hf": 11.7, "N": 25.62, "O": 32.6, "Si": 5.01}, "how_its_cells_were_made": "The learned potential PET-MAD-S 1.6 cooled 6 melts of about 100 atoms (starting temperature 3900 to 4400 K) at 85 to 97 K/ps, with its pressure corrected to DFT's, to 45% of their starting temperature, and then to 300 K in a few ps. VASP, in r²SCAN+rVV10 without spin, then relaxed each glass's atoms and volume at 0 K. Springs kept the hot anions from pairing. So fast a quench leaves more disorder than a real glass has, and the composition may really crystallise or unmix.", "cell": "Number 6 of 6. One cell's values scatter about the glass's.", "atoms_in_the_cell": {"Al": 26, "Hf": 12, "N": 26, "O": 34, "Si": 5}, "structure": {"method": "A learned potential's quench, last relaxed in r²SCAN+rVV10 by our DFT code.", "cubic_cell_side_angstrom": 10.555, "positions_angstrom": {"Al": [[6.95, 7.47, 4.68], [5.47, 5.96, 2.06], [3.99, 9.72, 8.28], [9.86, 4.55, 8.53], [4.48, 4.83, 4.08], [7.17, 10.21, 6.63], [1.89, 5.04, 9.46], [4.53, 8.13, 3.42], [1.79, 3.86, 1.84], [1.56, 8.77, 3.11], [1.52, 9.11, 6.85], [3.12, 4.29, 6.89], [2.83, 2.67, 4.7], [2.28, 1.13, 2.12], [5.03, 5.76, 9.33], [2.0, 5.67, 4.12], [9.57, 8.47, 4.92], [10.52, 7.43, 7.93], [8.03, 5.36, 10.28], [7.55, 7.45, 8.03], [7.07, 3.25, 9.16], [2.9, 6.61, 1.39], [7.82, 8.0, 1.82], [7.31, 0.14, 3.92], [7.71, 0.79, 1.37], [0.72, 0.62, 4.84]], "Hf": [[6.39, 0.13, 9.47], [1.85, 1.73, 7.95], [1.63, 9.44, 10.4], [4.49, 7.03, 6.45], [5.14, 2.21, 6.98], [10.23, 2.37, 0.08], [9.53, 2.89, 3.28], [10.06, 5.94, 2.72], [4.05, 10.08, 5.49], [7.5, 5.09, 6.33], [9.41, 9.98, 9.19], [8.47, 2.25, 6.35]], "N": [[4.5, 8.99, 1.75], [5.69, 4.28, 2.72], [2.75, 4.05, 3.45], [1.72, 3.27, 6.2], [7.92, 3.84, 4.56], [10.12, 2.08, 5.05], [5.83, 6.67, 7.95], [9.56, 4.06, 6.8], [8.15, 9.84, 2.4], [3.55, 2.75, 7.98], [6.93, 3.38, 7.3], [0.21, 8.0, 6.19], [5.3, 0.09, 7.28], [10.4, 4.02, 1.76], [1.31, 6.93, 2.75], [10.19, 9.38, 0.6], [1.73, 0.28, 6.33], [4.77, 6.6, 0.44], [8.26, 0.82, 10.2], [3.3, 8.63, 7.02], [7.58, 1.96, 2.79], [3.94, 6.41, 3.06], [0.03, 9.7, 3.74], [5.34, 8.37, 5.13], [8.79, 3.68, 9.87], [0.14, 4.86, 4.36]], "O": [[4.09, 1.51, 5.22], [2.29, 7.69, 0.12], [5.59, 10.47, 3.58], [4.87, 9.17, 9.67], [0.88, 3.53, 9.15], [8.32, 5.75, 8.5], [5.89, 1.97, 9.14], [9.11, 7.98, 8.78], [8.81, 7.34, 3.67], [2.78, 0.13, 9.11], [1.67, 2.3, 0.98], [0.81, 8.93, 8.55], [6.46, 7.32, 2.84], [6.88, 8.38, 0.32], [7.27, 9.28, 8.18], [2.89, 5.85, 5.74], [3.01, 9.04, 4.05], [2.33, 5.05, 0.62], [1.79, 1.49, 3.75], [3.38, 5.35, 8.48], [9.93, 1.22, 1.95], [5.97, 5.85, 5.11], [6.35, 4.69, 9.99], [3.96, 1.27, 2.1], [6.02, 0.45, 0.93], [0.53, 5.93, 8.69], [7.95, 7.12, 6.23], [4.43, 3.87, 5.66], [0.31, 0.95, 9.29], [7.02, 1.1, 5.45], [1.87, 10.02, 1.8], [7.93, 9.38, 5.13], [8.49, 6.34, 1.16], [8.68, 0.56, 7.38]], "Si": [[5.24, 8.24, 0.42], [0.21, 3.74, 5.65], [6.84, 3.36, 3.37], [9.85, 10.07, 2.14], [4.94, 0.03, 2.08]]}}, "density": {"method": "The volume that VASP's r²SCAN+rVV10 gave after the learned potential's quench.", "known_error": "It was 4% from the measured density (root mean square) in 45 oxide glasses and dense films.", "g_per_cm3": 5.5}, "thermal_conductivity": {"method": "Calculated by the harmonic theory of Allen and Feldman, in r²SCAN+rVV10 without spin, by our plane-wave PAW DFT code. That relaxed the cell's atoms again at its volume, to 0.003 eV/Å, and found its force constants by perturbation theory, at 500 eV and Γ. They were interpolated to 4×4×4 wavevectors, with the long-ranged forces of the Born charges. A mode's diffusivity sums its couplings to the others by the heat flux, and we gave that sum's delta function a Gaussian's standard deviation of 1.4 meV, which is four spacings of the lower half of the modes. The modes have Bose–Einstein statistics, and the structure is frozen at every temperature. Anharmonicity, the long free paths of sound waves, any electrons' heat and a film's interfaces are left out.", "known_error": "It usually reads low, and it failed its check on films. For about 55 bulk oxide glasses at room temperature, it gave a median 0.8 of the measured value, and 0.65 to 1.1 for eight in ten. About a quarter of those were measured as diffusivities, which we multiplied by our own heat capacities. For 19 oxide and nitride films the median was 0.8 too, but that range was 0.5 to 1.6, and it predicted the changes between one laboratory's films no better than assuming none. In–Zn and In–Ga–Zn oxides read 0.45 to 0.75, and no oxide of Hf or Zr could be checked. Other temperatures are nearly unchecked, and the cold values can be much lower still, as Si₃N₄'s was at 100 K.", "at_300_k_w_per_m_k": 0.949, "along_x_y_and_z_at_300_k_w_per_m_k": [0.983, 0.921, 0.942], "by_temperature_w_per_m_k": {"100 K": 0.359, "150 K": 0.564, "200 K": 0.73, "250 K": 0.856, "300 K": 0.949, "400 K": 1.07, "500 K": 1.14, "600 K": 1.18}}, "dielectric_response": {"method": "Perturbation theory in r²SCAN+rVV10 by our DFT code, on a shifted 2×2×2 mesh, with the ions' part from the harmonic modes at Γ. One soft mode can dominate that part in a cell.", "known_error": "These weren't themselves checked against measurements. In 356 oxide cells both constants were a median 2% above those of a method in VASP, whose static constant erred by about 25% against measured oxides. That one was 1.6 to 1.8 times too high for five of nine films with much La or Zr, and only 0.4 to 0.6 of the four highest measured constants, those of Nb₂O₅, SrTa₂O₆, LaLuO₃ and a bismuth borate.", "electronic_dielectric_constant": 4.19, "static_dielectric_constant": 13.6, "mean_born_charges_e": {"Al": 2.86, "Hf": 4.41, "N": -2.56, "O": -2.23, "Si": 3.05}}, "run_times": ["r²SCAN+rVV10 relaxation, perturbation theory with a field and Allen–Feldman sums in our DFT code (103 atoms): 497 s on 16 vCPUs (AMD EPYC)."]}